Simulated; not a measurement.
{"formula": "Rb2AgYCl6", "space_group": "P2_1/c", "property": "refractive index and optical absorption", "method": {"name": "r²SCAN+rVV10 by independent particles, moved to HSE06's gap, without excitons, local fields, phonons or spin–orbit coupling", "program": "dft", "known_error": "In our tests on 54 crystals with direct gaps over 1.2 eV, it missed the refractive index measured below the gap by 3% on average, while Abbe numbers were about a quarter too high, and absorption near the edge was often only half the measured."}, "notes": ["The onsets rest on HSE06's gap, which is too narrow in such halides, and leave out excitons, which lower a real edge and so take back part of that error. In our tests on five, that gap lay from 1.5 eV under the measured edge of absorption to 0.3 above it.", "Coordinates of k are in the reciprocal axes of the conventional cell.", "The remaining notes are on the crystal's structure and ground state.", "r²SCAN+rVV10 puts Cu's and Ag's filled d levels too high, so such a compound's gap is typically 1 to 2 eV too narrow, and can close."], "caution": "The crystal's structure or ground state is in some doubt; see the notes after the results.", "values": {"refractive_index_at_long_wavelengths": 1.72, "electronic_permittivity": 2.94, "refractive_index_at_589_nm": 1.74, "birefringence_at_long_wavelengths": 0.006, "birefringence_at_589_nm": 0.006, "abbe_number": 41, "onset_of_direct_absorption_at_1_per_μm_eV": 5.65, "onset_above_band_gap_eV": 0.36, "onset_of_direct_absorption_at_10_per_μm_eV": 5.73, "direct_absorption_at_589_nm_per_μm": 0, "efficiency_of_an_ideal_solar_cell_0.5_μm_thick_by_direct_absorption_percent": 0.0}, "structure": {"cell": {"a": 7.276, "b": 7.488, "c": 12.702, "beta": 124.36}, "sites": [["Rb", "4e", 0.2329, 0.0561, 0.7494], ["Ag", "2a", 0, 0, 0], ["Y", "2d", 0.5, 0, 0.5], ["Cl", "4e", 0.1719, 0.1989, 0.4649], ["Cl", "4e", 0.2708, 0.7093, 0.4679], ["Cl", "4e", 0.3211, 0.0067, 0.2537]], "relaxed_in": "r²SCAN+rVV10", "starting_structure": "a calculated one from the Alexandria database"}, "ground_state": {"method": "r²SCAN+rVV10", "program": "dft", "energy_above_hull_meV_per_atom": 10, "magnetic_order": "none"}, "notes_on_the_results": {"notes": ["Every transition is moved up by 1.15 eV, which makes the least direct gap 5.62 eV, as in HSE06. The band gap in HSE06 is 5.29 eV, and without phonons nothing is absorbed between the two.", "The transition across r²SCAN+rVV10's least direct gap, at the zone-boundary point k = (0.5, 0.5, −0.5), is forbidden or nearly so: its Kane energy 2|p|²/m is under 0.01 eV. The first transition at that point whose mean Kane energy is 1 eV or more lies 1.30 eV higher.", "The polarisations' onsets lie close together: their spread, from where one reaches 1 per μm to where all do, is 0.03 eV.", "Up to 13 eV, the mean ε₂, smoothed by 0.1 eV, has peaks of 1.3 at 5.9 eV, 5.3 at 7.5 eV and 3.8 at 10.9 eV.", "The remaining notes are on the crystal's structure and ground state.", "Learned potentials relaxed some other structures of this formula and put them higher, and DFT didn't calculate them, so one may still be lower."]}, "run_times": {"this_property": ["HSE06 single point with band energies (20 atoms, 12 k-points, bands at 7 k-points): 22 s on 16 vCPUs (AMD EPYC).", "r²SCAN+rVV10 single point with independent-particle optics (20 atoms, 36 k-points, 18-point k-mesh for the optics, 201 bands, k·p interpolation between the k-points): 21 s on 16 vCPUs (AMD EPYC).", "r²SCAN+rVV10 single point with independent-particle optics (20 atoms, 36 k-points, 1 k-point for the optics, 60 empty bands): 15 s on 16 vCPUs (AMD EPYC).", "Together these used 15 vCPU-minutes."]}}